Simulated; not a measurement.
{"formula": "Y12Co6Sb", "space_group": "Im-3", "property": "plasma frequency and Fermi velocity", "method": {"name": "r²SCAN", "program": "The DFT code and BoltzTraP2 26.3.1", "known_error": "In our tests on 28 metals, its plasma frequencies missed the measured ones by 13% in the median and were mostly too high, most of all in the magnets Fe and FeSn, at 1.7 and 2.6 times the measured."}, "notes": ["BoltzTraP2 interpolated the bands from 518 irreducible k-points. The sums over the Fermi surface are at 300 K, without spin–orbit coupling. The plasma frequency is Drude's, unscreened. All electrons are taken to have one mean free path λ, which isn't calculated. Correlations that make electrons heavier are left out.", "These are the figures of the magnetic order that is given, and can change much with that order.", "The remaining notes are on the crystal's structure and ground state.", "r²SCAN puts the magnetic metals Cr, Fe and Co too low in energy beside many of their compounds, so one that has been made can seem unstable, most of all where that element is among its competing phases.", "r²SCAN can give a metal moments that are too large, or that the real one lacks, and can choose the wrong order."], "values": {"plasma_frequency_eV": 1.13, "rms_fermi_velocity_1e5_m_per_s": 1.57, "resistivity_times_mean_free_path_1e-16_ohm_m2": 68.1, "spin_polarisation_of_current_percent": 90}, "structure": {"cell": {"a": 9.729}, "sites": [["Y", "24g", 0, 0.1946, 0.3036], ["Co", "12e", 0.1109, 0, 0.5], ["Sb", "2a", 0, 0, 0]], "relaxed_in": "r²SCAN", "starting_structure": "a calculated one from the Alexandria database"}, "ground_state": {"method": "r²SCAN", "program": "dft", "energy_above_hull_meV_per_atom": 16, "magnetic_order": "ferrimagnetic"}, "notes_on_the_results": {"notes": ["The mean plasma frequency is 1.10 eV for the majority spin and 0.26 eV for the minority spin, which add in squares. In these sums the two spins have 0.43 and 0.05 states per eV and atom, with root-mean-square velocities of 1.62 and 1.11 × 10⁵ m/s. With one relaxation time, the current's spin polarisation is 90%, in favour of the majority spin."]}, "run_times": {"this_property": ["r²SCAN single point with band energies, 10 runs (19 atoms, 6×6×6 k-mesh, spin-polarised): from 37 s (bands at 18 k-points) to 3.4 min (bands at 320 k-points) on 16 vCPUs, summing to 17 min.", "BoltzTraP2, band interpolation and Boltzmann transport, 5 runs (19 atoms): from 3 s (22 bands, 18 irreducible k-points) to 9 s (22 bands, 518 irreducible k-points) on 4 vCPUs (AMD EPYC), summing to 23 s.", "Together these used 4.7 vCPU-hours."]}}